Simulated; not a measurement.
{"formula": "Mg2MnF6", "space_group": "P-31m", "property": "orbital make-up of the electronic states", "method": {"name": "r²SCAN+U (U = 1.7 eV on Mn), with Löwdin's projections of the states", "program": "our DFT code", "known_error": "In our tests on eleven compounds of Cr to Ni, VASP's U, which acts on other orbitals than our DFT code's, gave the d states 1 to 9 points more of the valence edge, in one made the lowest empty state another band's, and moved the d states' centre up by up to 0.4 eV and the anion's p down by up to 0.6 in the five where those were compared, while another choice of orbitals often changes a share by 10 to 60% of itself."}, "notes": ["Our DFT code projects the states on free atoms' orbitals, made orthogonal by Löwdin's method, and our own script averages over energy, so counts and shares are approximate.", "A shell's centre is the mean energy of the middle 80% of its filled states, over all its element's atoms, and its marks are the means around their 10% and 90% points. Its count includes its share of the bonds, so a formally empty shell has one too.", "What a shell has below the lowest energy that is counted, as in the 2s bands of N, O and F, is left out, so its count can be short.", "Energies are from the valence-band top, and states are counted down to −12 eV. A shell may have gaps between its marks, so its centre is a mean and needn't be a level. Weight in a distant band can pull a mark far out, and the centre too.", "The U lowers the filled states of the shell that it acts on and raises the empty ones, so these figures depend on its size.", "The shares of the highest filled and the lowest empty state are means over any states that are degenerate with them. Those within 0.3 eV can differ, since a flatter band nearby can outweigh that state.", "The remaining notes are on the crystal's structure and ground state.", "In our tests on five chlorides and bromides, the gap in r²SCAN with a U was up to 1.5 eV too narrow. We have tested no fluoride, whose gap may be several eV too narrow.", "r²SCAN+U can choose the wrong magnetic order, or give one to a crystal that really has none."], "caution": "Some of these results are doubtful; see the notes after them.", "structure": {"cell": {"a": 5.127, "c": 4.545}, "sites": [["Mg", "2c", "1/3", "2/3", 0], ["Mn", "1b", 0, 0, 0.5], ["F", "6k", 0.3454, 0, 0.2315]], "relaxed_in": "r²SCAN+U (U = 1.7 eV on Mn)", "starting_structure": "a calculated one from the Alexandria database"}, "values": {"filled_shells": {"Mn 3d": {"electrons_per_atom": 5.1, "centre_eV": -1.31, "lower_mark_eV": -4.6, "upper_mark_eV": 0.0}, "F 2p": {"electrons_per_atom": 5.8, "centre_eV": -3.92, "lower_mark_eV": -5.4, "upper_mark_eV": -2.7}}, "shares_within_0.3_eV_of_the_valence_band_top_percent": {"Mn 3d": 73, "F 2p": 25, "the rest": 2}, "shares_within_0.3_eV_of_the_conduction_band_bottom_percent": {"F 2p": 2, "the rest": 97}, "shares_of_the_highest_filled_state_percent": {"Mn 3d": 73, "F 2p": 25, "the rest": 2}, "shares_of_the_lowest_empty_state_percent": {"F 2p": 1, "the rest": 99}}, "ground_state": {"method": "r²SCAN+U", "program": "our DFT code", "energy_above_hull_meV_per_atom": 23, "magnetic_order": "antiferromagnetic", "kind_of_order_is_decided_in_this_method": false}, "notes_on_the_results": {"notes": ["The rest of the states lies in shells that aren't named, such as most elements' outer s, or in no orbital, as between the atoms. At the conduction-band bottom it is so large that the named shells are a poor description. Most metals' empty p shells aren't projected on, so their neighbours' counts and shares take in part of that weight.", "The remaining notes are on the crystal's structure and ground state.", "The magnetic order is undecided, since the lowest states are too close to rank with confidence.", "The gap depends on the order: in r²SCAN+U and on the same k-points, another state, with a net moment of 5.0 μB per formula unit, has a gap that is 0.42 eV narrower."]}, "run_times": {"this_property": ["Our DFT code, r²SCAN+U single point with density of states (18 atoms, 108 k-points, 1,014-point k-mesh for the density of states, spin-polarised): 14 s on 16 vCPUs (AMD EPYC)."]}}